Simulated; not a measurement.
{"formula": "Y2ZnMnO6", "space_group": "P2_1/c", "property": "magnetic ordering temperature, exchange couplings and magnons", "method": {"name": "r²SCAN+U (U = 1.7 eV on Mn) fit to collinear orders' energies, with a classical Monte Carlo", "program": "The DFT code and UppASD 6.0.2", "known_error": "On oxides and fluorides with a U it was mostly too low, and came within a quarter of the measured ordering temperature for 7 of 9 in our first test but only 1 of 11 in a second, where it gave 0.1 to 2 times the measured one, and it was far too high for a ferromagnetic iodide."}, "notes": ["The couplings are from the energies of collinear orders, with the relaxed crystal held. 18 runs were made, in cells of up to 40 atoms. The k-meshes have 24 to 48 points.", "The Curie–Weiss temperature is much rougher than an ordering temperature, and can have the wrong sign where couplings compete.", "A coupling's neighbours are the number of such pairs that an atom of its first site has, on average.", "With the same couplings, quantum spins S would have mean-field and Curie–Weiss temperatures (S + 1)/S times as large as these classical ones.", "With a U the couplings and magnons may still be too strong. Classical spins order too low, which can hide that in the temperature.", "The remaining notes are on the crystal's structure and ground state.", "In our tests on oxides, the gap in r²SCAN with a U missed measured ones by 0.5 eV on average, and was about as often too wide as too narrow.", "r²SCAN+U can choose the wrong magnetic order, or give one to a crystal that really has none."], "values": {"curie_temperature_K": 7.8, "mean_field_temperature_K": 11, "curie_weiss_temperature_K": 11, "model_keeps_the_order": true, "magnon_bandwidth_meV": 3.1, "spin_wave_stiffness_meV_Å2": 6.5, "exchange_stiffness_pJ_per_m": 0.07, "mean_spins_with_what_they_induce_μB": {"Mn": 3.0}, "chief_couplings": [{"pair": "Mn–Mn", "distance_Å": 5.25, "neighbours": 2, "J_meV": 0.48}, {"pair": "Mn–Mn", "distance_Å": 5.35, "neighbours": 4, "J_meV": 0.21}, {"pair": "Mn–Mn", "distance_Å": 5.37, "neighbours": 4, "J_meV": 0.37}, {"pair": "Mn–Mn", "distance_Å": 5.58, "neighbours": 2, "J_meV": 0.06}, {"pair": "Mn–Mn", "distance_Å": 7.51, "neighbours": 2, "J_meV": -0.11}, {"pair": "Mn–Mn", "distance_Å": 7.66, "neighbours": 2, "J_meV": -0.16}, {"pair": "Mn–Mn", "distance_Å": 9.14, "neighbours": 2, "J_meV": -0.01}]}, "structure": {"cell": {"a": 5.246, "b": 5.579, "c": 9.141, "beta": 124.71}, "sites": [["Y", "4e", 0.2298, 0.0713, 0.7487], ["Zn", "2a", 0, 0, 0], ["Mn", "2d", 0.5, 0, 0.5], ["O", "4e", 0.1518, 0.184, 0.4478], ["O", "4e", 0.2627, 0.7095, 0.4416], ["O", "4e", 0.3685, 0.0381, 0.2599]], "relaxed_in": "r²SCAN+U (U = 1.7 eV on Mn)", "starting_structure": "a calculated one from the Alexandria database"}, "ground_state": {"method": "r²SCAN+U", "program": "dft", "energy_above_hull_meV_per_atom": 0, "magnetic_order": "ferromagnetic"}, "notes_on_the_results": {"notes": ["They are fitted to E = −Σ J e·e over pairs of unit vectors, so a positive J favours parallel spins. There are 7 couplings, out to 9.1 Å, which take in those of longer bonds. The fit has no separate term for one bond within that reach. The fit misses the energies by 0.00 meV per spin, where those energies span 2.3 meV per spin.", "All of one atom's couplings add up to: Mn +2.86 meV.", "In the model this order is stable against every small turn, so no spiral, canting or other order lies lower.", "The magnons are from linear spin-wave theory without anisotropy. Their stiffness is the geometric mean of three principal values that run from 3.9 to 12 meV Å²."]}, "run_times": {"this_property": ["r²SCAN+U single point, 17 runs (spin-polarised): from 12 s (20 atoms, 48 k-points) to 46 s (40 atoms, 24 k-points) on 16 vCPUs, summing to 6.1 min.", "r²SCAN+U single point (20 atoms, 48 k-points, spin-polarised): 27 s on 4 vCPUs (AMD EPYC).", "UppASD, classical Heisenberg Monte Carlo temperature scan with the model's ground state and spin waves (2 spins and 18 couplings per cell, supercells of some thousands of spins): 20 s on 16 vCPUs (AMD EPYC).", "Together these used 1.8 vCPU-hours."]}}